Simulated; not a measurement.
{"material": "amorphous GaYO₃ on Si", "family": "amorphous insulators on silicon, germanium and other cubic channels", "design": {"channel": "Si", "host": "Ga", "guest": "Y", "share": 0.5, "nitrogen": 0}, "what": "band alignment of amorphous GaYO₃ and Si(001), as the mean of 10 stacks", "method": "A stack is periodic, with two abrupt interfaces on Si(001), and has no native oxide, interlayer, hydrogen or fixed charge. The insulator has just enough extra anions to take the electrons of the faces' cut bonds. The insulator was melted and quenched between the faces by the learned potential PET-MAD, with every mass set to 25 u, under restraints that keep the channel whole, its back bonds free of anions, the anions apart and the film unpolarised. Then r²SCAN relaxed it for up to about eight steps at one k-point, with the channel's inner planes held, and lined up the two sides by the potentials at their atoms. The insulator's edges are medians over 6 cells of the glass alone, which PET-MAD quenched and r²SCAN relaxed. They are from PBE0 with 1/ε∞ of exact exchange, in one snapshot of PET-MAD's zero-point and 300 K vibrations. The channel's edges are HSE06's at r²SCAN's lattice, with the valence edge raised as spin–orbit coupling raises r²SCAN's. The code is our DFT code, but for the channel's lattice and spin–orbit shift and the glass's ε∞, which are VASP's. The optical permittivity is from r²SCAN in VASP.", "check_against_measurements": {"summary": "This method failed its check, against internal photoemission from one group on 12 channels and photoemission from seven groups on silicon. Between channels, a change in the insulator's conduction edge over the channel's valence edge was 0.68 eV off (root mean square), where 0.5 was allowed and predicting no change gives 0.70. A change of insulator was 0.69 eV off for electrons, against 0.64, and 0.87 for holes, against 0.92. Without silica, both were about twice as far off as predicting no change. Against internal photoemission, the conduction edges of insulators other than silica lay 0.5 eV too low on silicon, on average, and 0.5 eV too high on germanium. Barriers for holes were 0.7 eV too high on average, and Al₂O₃'s and HfO₂'s on silicon 0.9 to 2.3 eV too high. Nine of the alloy channels weren't compared, SiGe among them. The channel's gap, which the barrier for electrons subtracts, is unchecked, as are the density, the permittivity and the bonds.", "properties": {}}, "caveats": ["The potential feels no long-range field, and it sets where the ions near the interface end up, and so the interface's dipole. Melting eight pairs again in r²SCAN moved their mean barriers by up to 0.7 eV, and the standard errors leave that out.", "A stack has a gap if r²SCAN gives it over 0.3 eV at its one k-point. The others are averaged in, and the mean is unsound if they are the majority.", "By our own rule, a cell is partly crystallised if its cations' strongest Bragg peak is over half a perfect crystal's. Glassy ones have 0.15 to 0.4 of it, and some lie between.", "The hybrid's gaps of these glasses can miss those of real films by about 2 eV either way. Silica's is 9.9 eV against a measured 8.9 (Afanas'ev and Stesmans, 2000)."], "against_photoemission": "This very pair wasn't compared. In the check's Y₂O₃ on Si, the insulator's conduction edge over the channel's valence edge is 0.13 eV below the median of 2 series of measurements (whose values span 0.4 eV), and the barrier for holes is 0.14 eV below the median of 2 series of measurements (whose values span 0.8 eV). This design may miss by another amount.", "percent_of_stacks_with_a_gap": 90.0, "channel_gap_ev": 1.117, "values": {"electron_barrier_ev": 1.04, "hole_barrier_ev": 3.266, "insulator_gap_ev": 5.423, "density_g_cm3": 4.961, "optical_permittivity": 3.523}, "standard_errors_of_sampling": {"electron_barrier_ev": 0.121, "hole_barrier_ev": 0.133, "insulator_gap_ev": 0.091, "density_g_cm3": 0.055, "optical_permittivity": 0.032}, "standard_deviation_between_stacks_ev": 0.364, "with_the_glass_edges_from": {"r2scan": {"electron_barrier_ev": 0.425, "hole_barrier_ev": 2.06}, "hse06": {"electron_barrier_ev": 0.736, "hole_barrier_ev": 2.808}, "dielectric_dependent_pbe0_at_rest": {"electron_barrier_ev": 1.173, "hole_barrier_ev": 3.398}}, "partly_crystallised_but_counted_with_the_rest": {"stacks": "0 of 10", "cells_of_the_glass": "0 of 6"}, "definitions": "The barrier for holes is the channel's valence edge less the insulator's, and that for electrons is the insulator's conduction edge less the channel's. By our own rule, the glass's valence edge passes over one filled level for every 20 anions, which in oxides usually puts it 0.2 to 0.7 eV under the highest, and with nitrogen can put it further. Its conduction edge passes over up to as many empty levels that are spread over fewer than ten atoms.", "run_times": ["r²SCAN and HSE06 on the channel's crystal in our DFT code (8 atoms): 26 s on 16 vCPUs (Intel Xeon).", "melt, quench and vibrations of the glass with PET-MAD, 6 runs (110 atoms): 2,255 to 2,352 s each on 4 vCPUs (AMD EPYC).", "r²SCAN relaxation of the glass in our DFT code, 6 runs (110 atoms): 158 to 882 s each on 16 vCPUs (AMD EPYC, Intel Xeon).", "levels of the glass in our DFT code, once with HSE06 and twice with dielectric-dependent PBE0, 6 runs (110 atoms): 280 to 1,529 s each on 16 vCPUs (AMD EPYC, Intel Xeon).", "melt and quench of the insulator on the channel with PET-MAD, 10 runs (224 atoms): 629 to 1,837 s each on 16 vCPUs (AMD EPYC, Intel Xeon).", "r²SCAN relaxation of the stack in our DFT code, 10 runs (224 atoms): 100 to 300 s each on 16 vCPUs (AMD EPYC, Intel Xeon)."]}